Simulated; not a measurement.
{"formula": "AgHfF5", "space_group": "Immm", "property": "refractive index and optical absorption", "method": {"name": "r²SCAN by independent particles, moved to HSE06's gap, without excitons, local fields, phonons or spin–orbit coupling", "program": "dft", "known_error": "In our tests on 54 crystals with direct gaps over 1.2 eV, it missed the refractive index measured below the gap by 3% on average, while Abbe numbers were about a quarter too high, and absorption near the edge was often only half the measured."}, "notes": ["The onsets rest on HSE06's gap, which is too narrow in such halides, and leave out excitons, which lower a real edge and so take back part of that error. In our tests on five, that gap lay from 1.5 eV under the measured edge of absorption to 0.3 above it.", "The remaining notes are on the crystal's structure and ground state.", "r²SCAN puts Cu's and Ag's filled d levels too high, so such a compound's gap is typically 1 to 2 eV too narrow, and can close."], "caution": "Some of these results are doubtful; see the notes after them.", "values": {"refractive_index_at_long_wavelengths": 1.48, "electronic_permittivity": 2.2, "refractive_index_at_589_nm": 1.5, "refractive_index_at_589_nm_by_polarisation": {"along a": 1.46, "along b": 1.51, "along c": 1.51}, "birefringence_at_long_wavelengths": 0.046, "birefringence_at_589_nm": 0.049, "abbe_number": 66, "onset_of_direct_absorption_at_1_per_μm_eV": 5.67, "onset_above_band_gap_eV": 0.84, "onset_of_direct_absorption_at_10_per_μm_eV": 6.37, "direct_absorption_at_589_nm_per_μm": 0, "efficiency_of_an_ideal_solar_cell_0.5_μm_thick_by_direct_absorption_percent": 0.0}, "structure": {"cell": {"a": 4.124, "b": 6.981, "c": 8.601}, "sites": [["Ag", "2a", 0, 0, 0], ["Hf", "2c", 0.5, 0.5, 0], ["F", "2d", 0.5, 0, 0.5], ["F", "4h", 0, 0.284, 0.5], ["F", "4i", 0, 0, 0.2711]], "relaxed_in": "r²SCAN", "starting_structure": "a calculated one from the Alexandria database"}, "ground_state": {"method": "r²SCAN", "program": "dft", "energy_above_hull_meV_per_atom": 86, "magnetic_order": "none"}, "notes_on_the_results": {"notes": ["Every transition is moved up by 1.57 eV, which makes the least direct gap 5.25 eV, as in HSE06. The band gap in HSE06 is 4.83 eV, and without phonons nothing is absorbed between the two.", "The transition across r²SCAN's least direct gap, at Γ, is forbidden or nearly so: its Kane energy 2|p|²/m is under 0.01 eV. The first transition at that point whose mean Kane energy is 1 eV or more lies 3.05 eV higher.", "Direct absorption that is under 1 per μm, but can still matter in a thick piece, begins at the least direct gap of 5.25 eV.", "Some polarisation reaches 1 per μm at 5.53 eV, and at 6.12 eV all of them do, a spread of 0.59 eV. By axis, it is first reached at 5.63 eV along a, 6.12 eV along b and 5.53 eV along c.", "Up to 12 eV, the mean ε₂, smoothed, has peaks of 0.44 at 6.5 eV, 0.57 at 8.0 eV, 4.5 at 10.8 eV and 1.6 at 11.7 eV.", "Spin–orbit coupling, which is left out, narrows the least direct gap by 0.12 eV, and may move the onsets by as much."]}, "run_times": {"this_property": ["HSE06 single point with band energies (7 atoms, 45 k-points, bands at 6 k-points): 20 s on 16 vCPUs (Intel Xeon).", "r²SCAN single point with independent-particle optics, 2 runs (7 atoms, 144 k-points): 11 s (1 k-point for the optics, 20 empty bands) and 81 s (31 empty bands) on 4 vCPUs (AMD EPYC).", "Together these used 11 vCPU-minutes."]}}